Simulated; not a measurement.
{"material": "amorphous SiO₂/largely crystalline HfO₂ with an oxide layer of 50% Ga and 50% Po", "family": "dipole layers between amorphous silica and largely crystalline hafnia", "design": {"dopant": "Ga", "codopant": "Po", "share": 50}, "added_cations_1e14_per_cm2": {"Ga": 3.63, "Po": 3.63}, "method": "Learned potentials made this structure. NEP89 quenched the two films, and PET-MAD relaxed them, and then, with every mass set to 25 u, melted the middle of the stack at 5000 K, held it at 3200 K for 4.5 ps, cooled it to 1400 K in 9 ps and then to 100 K, and relaxed it. r²SCAN at 500 eV (PAW, Γ point, dipole correction) then relaxed it for up to 12 steps, towards 0.12 eV/Å. Atoms tagged 0 stayed where the potentials put them, and those tagged 2 moved as one body. The undoped stacks' and crystalline oxides' values were calculated beforehand in the DFT code, with the same PAW files. A threshold shift is the vacuum step of a blank, which is the same stack with a layer of HfO₂, less this stack's.", "check_against_measurements": "This method missed its check: for six elements, differences between mean shifts were 0.32 V off, where 0.25 was allowed and predicting no change gives 0.44. That supports a large change's direction, and not its size. The other quantities are unchecked. No measured shift was compared for Ga. No measured shift was compared for Po.", "limits": "There is no silicon channel, gate metal or fixed charge, and the layer was put at the interface by hand. The potentials have no explicit long-range electrostatics. PET-MAD's energies favour large dipoles more than r²SCAN's do, so it probably exaggerates differences between layers. The slab's free faces can set its gap. The melt's height is fixed by an assumed volume for each oxide, which the added thickness mostly repeats.", "note": "This is one small glass. Its step scatters from glass to glass by 0.6 to 1.2 V, depending on the layer, so only the mean of many is a prediction. A state's shares are as the DFT code divides it among the atoms, and another division would give other shares.", "zero_of_the_shifts": "The blank only adds HfO₂ to HfO₂, which should shift nothing, yet its vacuum step lies 0.26 ± 0.05 V from that of the stack with no layer, for an unknown cause. So the zero of these shifts is unsure by about that much, and those from the blank were mostly more negative than the measured ones.", "threshold_shift_of_all_cells_V": {"mean": -0.516, "standard_error": 0.066, "cells": 127, "mean_from_the_stack_with_no_layer": -0.252}, "r2SCAN": {"vacuum_step_hafnia_less_silica_eV": -0.634, "slab_gap_eV": 2.155, "highest_filled_state_shares": {"O": 0.96, "Si": 0.0, "Hf": 0.04, "Po": 0.0, "Ga": 0.0}, "lowest_empty_state_shares": {"O": 0.45, "Si": 0.03, "Hf": 0.01, "Po": 0.5, "Ga": 0.01}, "threshold_shift_V": -0.316, "largest_force_left_eV_per_angstrom": 0.105, "dopants": {"Ga": {"effective_coordination_number": 4.08, "oxygen_bond_angstrom": 1.854, "share_of_its_oxygens_on_Si": 0.44, "share_of_its_oxygens_on_Hf": 0.56}, "Po": {"effective_coordination_number": 3.59, "oxygen_bond_angstrom": 2.097, "share_of_its_oxygens_on_Si": 0.25, "share_of_its_oxygens_on_Hf": 0.75}}, "Si_O_Si_bridges": 42, "oxygens_on_one_Si": 12, "O_O_bonds": 0}, "structure_from_the_learned_potentials": {"cell_angstrom": [10.5, 10.5, 29.0], "elements": "O O O O Si O O Si O O O Si O O Si O O Si O O O O O O O O O O Si O Si O Si O O Si O Si O O O O Si O Si O O Si O O Si Si Si O O Si O O O O O Si Si O Si Si O Si Si Si O O O O O O O O O O Hf Hf Hf Hf Hf O Hf O O Hf Hf O O O O O O O O Hf O O O Hf Hf O Hf O O Hf Hf O Hf O O Hf O O O O O O Hf O O Hf Hf Hf O O Hf Hf Hf O Hf O O O O O O O O O O O O O Po O O Ga Ga O O Po O O O Po Po Ga O Ga O O", "tags": "0100001010110000100011001011011001110111011010101010100011111110001101102121212122212111221212222211221212211112222121111221121121112222111112211111111111111111111111", "positions_angstrom": [[1.927, 1.31, 7.642], [0.58, 7.843, 18.961], [3.949, 4.829, 5.87], [0.362, 1.265, 5.521], [1.901, 1.433, 6.009], [4.692, 8.739, 5.386], [7.352, 6.474, 12.328], [2.369, 4.428, 6.0], [0.877, 1.509, 12.314], [0.579, 6.617, 7.444], [10.373, 6.421, 12.055], [4.41, 3.784, 14.049], [9.398, 4.539, 7.222], [5.057, 4.369, 8.071], [8.849, 8.543, 6.066], [2.846, 0.21, 5.494], [0.968, 9.294, 11.927], [0.757, 1.27, 8.758], [10.086, 7.746, 5.345], [2.122, 8.178, 5.865], [9.302, 0.07, 12.52], [8.76, 4.634, 11.122], [7.41, 8.107, 5.433], [7.438, 3.297, 8.447], [5.251, 2.719, 10.077], [5.612, 6.641, 6.68], [4.768, 7.96, 9.604], [2.265, 8.012, 10.108], [5.364, 5.053, 6.64], [0.915, 4.057, 11.758], [4.334, 2.407, 11.369], [6.166, 9.104, 7.504], [8.04, 3.655, 6.97], [2.835, 2.236, 10.816], [0.2, 5.256, 9.552], [8.743, 8.252, 9.235], [9.86, 1.13, 7.953], [0.414, 0.039, 12.787], [4.991, 1.219, 12.238], [0.533, 2.476, 9.79], [2.357, 2.89, 5.447], [7.993, 9.599, 9.702], [7.598, 5.796, 10.889], [6.804, 4.389, 6.159], [1.313, 2.571, 11.208], [1.598, 4.3, 7.456], [6.748, 9.57, 11.985], [5.981, 8.136, 6.197], [7.49, 1.384, 11.036], [1.528, 5.65, 5.246], [6.906, 10.479, 10.513], [9.491, 1.085, 6.366], [6.063, 3.805, 9.216], [8.904, 10.156, 5.915], [3.611, 9.394, 7.692], [0.962, 7.053, 5.927], [4.212, 3.613, 12.445], [10.216, 8.261, 9.844], [8.031, 6.911, 9.799], [1.117, 10.448, 9.615], [6.357, 4.987, 10.284], [8.001, 9.815, 13.093], [3.711, 7.875, 10.866], [8.875, 8.168, 7.64], [4.966, 9.235, 8.583], [0.256, 5.11, 7.959], [3.739, 6.542, 11.804], [10.326, 5.104, 11.11], [3.306, 9.262, 6.093], [1.032, 9.008, 10.335], [5.53, 10.415, 9.611], [8.444, 2.309, 6.146], [2.561, 6.577, 23.692], [2.535, 5.498, 20.186], [2.557, 1.328, 23.695], [4.548, 9.952, 14.696], [6.059, 9.017, 23.751], [1.254, 3.319, 18.813], [4.306, 1.367, 21.741], [5.601, 9.311, 17.263], [9.56, 5.206, 22.221], [4.309, 2.62, 23.325], [0.81, 7.869, 23.323], [9.064, 4.532, 16.028], [7.808, 7.87, 23.322], [0.612, 0.433, 18.225], [0.752, 5.992, 19.495], [5.837, 0.058, 20.028], [7.808, 1.37, 21.74], [0.809, 2.619, 23.323], [4.478, 7.97, 16.145], [2.56, 9.017, 23.754], [9.814, 6.059, 17.133], [0.811, 4.091, 21.935], [0.805, 1.368, 21.739], [2.559, 3.768, 23.752], [9.558, 6.574, 23.693], [7.806, 6.619, 21.738], [9.205, 0.845, 16.042], [4.129, 9.736, 18.889], [6.057, 6.576, 23.693], [9.559, 3.765, 23.746], [7.088, 1.125, 17.571], [2.561, 10.456, 22.226], [0.536, 0.337, 16.131], [6.059, 1.327, 23.695], [6.059, 5.206, 22.222], [3.985, 3.863, 18.855], [9.506, 5.159, 20.061], [7.776, 4.179, 19.421], [0.781, 7.189, 16.523], [7.809, 9.342, 21.935], [6.059, 10.456, 22.225], [9.56, 9.014, 23.746], [6.06, 3.768, 23.749], [7.677, 0.857, 19.488], [4.307, 6.617, 21.736], [0.91, 10.292, 14.27], [6.464, 2.609, 19.74], [6.146, 5.314, 20.014], [9.087, 2.466, 19.499], [4.309, 4.09, 21.935], [4.309, 7.868, 23.323], [8.3, 9.499, 18.399], [3.912, 7.923, 19.399], [7.809, 2.62, 23.323], [4.514, 2.19, 19.707], [3.938, 0.79, 16.088], [4.309, 9.34, 21.936], [7.827, 4.202, 17.493], [0.447, 1.718, 19.685], [4.352, 5.964, 19.253], [9.561, 10.455, 22.223], [0.813, 9.342, 21.936], [2.559, 5.205, 22.222], [7.808, 4.092, 21.934], [1.867, 5.832, 17.695], [10.453, 8.972, 16.683], [8.665, 3.135, 14.34], [4.399, 1.271, 17.965], [3.844, 9.139, 11.843], [9.559, 1.323, 23.695], [0.808, 6.616, 21.738], [2.835, 0.455, 19.998], [2.135, 1.613, 16.211], [8.473, 8.512, 13.864], [3.114, 9.547, 17.019], [7.23, 0.485, 14.001], [7.313, 2.412, 13.086], [4.4, 2.45, 14.948], [4.688, 6.42, 17.338], [6.561, 6.109, 13.988], [4.913, 10.024, 12.935], [5.903, 4.414, 14.177], [0.382, 3.701, 16.163], [2.209, 3.778, 17.057], [5.578, 7.432, 14.626], [2.632, 7.408, 15.271], [0.312, 6.637, 14.63], [2.276, 6.388, 13.489], [7.612, 10.017, 16.521], [9.288, 6.878, 13.525], [9.594, 0.043, 20.163], [10.145, 9.354, 18.679], [3.198, 4.812, 14.51], [8.255, 5.883, 14.72]]}, "structure_after_r2SCAN": {"cell_angstrom": [10.5, 10.5, 29.0], "elements": "O O O O Si O O Si O O O Si O O Si O O Si O O O O O O O O O O Si O Si O Si O O Si O Si O O O O Si O Si O O Si O O Si Si Si O O Si O O O O O Si Si O Si Si O Si Si Si O O O O O O O O O O Hf Hf Hf Hf Hf O Hf O O Hf Hf O O O O O O O O Hf O O O Hf Hf O Hf O O Hf Hf O Hf O O Hf O O O O O O Hf O O Hf Hf Hf O O Hf Hf Hf O Hf O O O O O O O O O O O O O Po O O Ga Ga O O Po O O O Po Po Ga O Ga O O", "tags": "0100001010110000100011001011011001110111011010101010100011111110001101102121212122212111221212222211221212211112222121111221121121112222111112211111111111111111111111", "positions_angstrom": [[1.927, 1.31, 7.642], [0.625, 7.92, 18.774], [3.949, 4.829, 5.87], [0.362, 1.265, 5.521], [1.901, 1.433, 6.009], [4.692, 8.739, 5.386], [7.35, 6.532, 12.263], [2.369, 4.428, 6.0], [0.924, 1.483, 12.293], [0.579, 6.617, 7.444], [10.361, 6.421, 12.016], [4.448, 3.821, 13.984], [9.398, 4.539, 7.222], [5.057, 4.369, 8.071], [8.849, 8.543, 6.066], [2.846, 0.21, 5.494], [0.982, 9.248, 11.899], [0.757, 1.27, 8.758], [10.086, 7.746, 5.345], [2.122, 8.178, 5.865], [9.33, 0.074, 12.424], [8.736, 4.631, 11.112], [7.41, 8.107, 5.433], [7.438, 3.297, 8.447], [5.252, 2.726, 10.053], [5.612, 6.641, 6.68], [4.785, 7.969, 9.61], [2.27, 8.003, 10.06], [5.364, 5.053, 6.64], [0.888, 4.047, 11.763], [4.316, 2.454, 11.334], [6.166, 9.104, 7.504], [8.04, 3.655, 6.97], [2.827, 2.272, 10.768], [0.198, 5.238, 9.55], [8.742, 8.251, 9.225], [9.86, 1.13, 7.953], [0.435, 0.011, 12.739], [5.001, 1.303, 12.218], [0.515, 2.471, 9.789], [2.357, 2.89, 5.447], [8.007, 9.605, 9.688], [7.592, 5.81, 10.853], [6.804, 4.389, 6.159], [1.309, 2.573, 11.197], [1.598, 4.3, 7.456], [6.744, 9.647, 11.939], [5.981, 8.136, 6.197], [7.521, 1.432, 10.963], [1.528, 5.65, 5.246], [6.925, 10.524, 10.456], [9.491, 1.085, 6.366], [6.068, 3.81, 9.204], [8.904, 10.156, 5.915], [3.611, 9.394, 7.692], [0.962, 7.053, 5.927], [4.162, 3.685, 12.384], [10.21, 8.238, 9.838], [8.022, 6.898, 9.743], [1.107, 10.437, 9.601], [6.345, 4.987, 10.281], [8.008, 9.891, 13.035], [3.7, 7.961, 10.853], [8.875, 8.168, 7.64], [4.966, 9.235, 8.583], [0.256, 5.11, 7.959], [3.73, 6.717, 11.908], [10.305, 5.092, 11.101], [3.306, 9.262, 6.093], [1.029, 8.991, 10.303], [5.542, 10.443, 9.573], [8.444, 2.309, 6.146], [2.588, 6.654, 23.553], [2.566, 5.567, 20.044], [2.583, 1.405, 23.556], [4.598, 9.994, 14.603], [6.085, 9.094, 23.612], [1.264, 3.383, 18.659], [4.332, 1.444, 21.602], [5.608, 9.407, 17.132], [9.586, 5.283, 22.081], [4.336, 2.698, 23.186], [0.837, 7.946, 23.183], [9.149, 4.596, 15.926], [7.834, 7.947, 23.183], [0.647, 0.494, 18.103], [0.791, 6.077, 19.385], [5.847, 0.15, 19.883], [7.835, 1.447, 21.601], [0.836, 2.696, 23.184], [4.509, 8.019, 16.062], [2.586, 9.095, 23.615], [9.867, 6.14, 16.993], [0.837, 4.168, 21.795], [0.832, 1.446, 21.6], [2.586, 3.846, 23.613], [9.584, 6.651, 23.554], [7.833, 6.697, 21.599], [9.238, 0.968, 15.915], [4.145, 9.812, 18.793], [6.084, 6.654, 23.553], [9.586, 3.842, 23.607], [7.111, 1.257, 17.458], [2.588, 10.533, 22.086], [0.549, 0.424, 16.038], [6.085, 1.405, 23.556], [6.085, 5.283, 22.082], [4.004, 3.931, 18.726], [9.546, 5.247, 19.919], [7.83, 4.257, 19.303], [0.83, 7.308, 16.446], [7.835, 9.42, 21.796], [6.086, 10.534, 22.086], [9.586, 9.091, 23.607], [6.086, 3.845, 23.61], [7.708, 0.952, 19.381], [4.333, 6.695, 21.596], [0.921, 10.243, 14.216], [6.5, 2.693, 19.619], [6.186, 5.392, 19.86], [9.128, 2.539, 19.388], [4.335, 4.168, 21.796], [4.335, 7.945, 23.183], [8.297, 9.585, 18.283], [3.908, 7.979, 19.204], [7.836, 2.698, 23.184], [4.558, 2.268, 19.591], [3.948, 0.831, 15.991], [4.336, 9.418, 21.797], [7.905, 4.248, 17.369], [0.494, 1.785, 19.561], [4.392, 6.021, 19.124], [9.587, 10.533, 22.084], [0.839, 9.419, 21.797], [2.586, 5.283, 22.083], [7.835, 4.17, 21.794], [1.919, 5.898, 17.554], [10.404, 9.053, 16.566], [8.773, 3.19, 14.109], [4.4, 1.342, 17.845], [3.819, 9.308, 11.706], [9.586, 1.401, 23.556], [0.834, 6.694, 21.599], [2.838, 0.541, 19.864], [2.163, 1.686, 16.061], [8.445, 8.576, 13.805], [3.106, 9.594, 16.894], [7.282, 0.592, 13.926], [7.357, 2.49, 12.973], [4.482, 2.483, 14.863], [4.743, 6.44, 17.198], [6.587, 6.151, 13.925], [4.918, 10.09, 12.85], [5.961, 4.427, 14.029], [0.491, 3.848, 15.959], [2.264, 3.858, 16.954], [5.586, 7.47, 14.528], [2.675, 7.468, 15.13], [0.338, 6.777, 14.534], [2.268, 6.359, 13.46], [7.626, 10.158, 16.431], [9.298, 6.962, 13.472], [9.631, 0.115, 20.024], [10.144, 9.427, 18.552], [3.266, 4.845, 14.506], [8.282, 5.917, 14.632]]}, "run_times": ["melt and quench of 2 cells with the learned potential PET-MAD, 64 runs (166 atoms): 2,006 to 6,921 s each on 4 vCPUs (AMD EPYC, Intel Xeon).", "r²SCAN relaxation, 128 runs (166 atoms): 451 to 1,874 s each on 16 vCPUs (AMD EPYC, Intel Xeon).", "HSE06 single point, 4 runs (166 atoms): 658 to 1,834 s each on 16 vCPUs (AMD EPYC, Intel Xeon)."]}